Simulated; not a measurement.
{"formula": "BaTe2", "space_group": "Pnma", "property": "Seebeck coefficient against doping and temperature", "of": {"carriers": "electrons"}, "method": {"name": "Boltzmann equation at a constant relaxation time, on r²SCAN's bands with spin–orbit coupling and without rVV10", "program": "The DFT code and BoltzTraP2 26.3.1", "known_error": "In our tests on 18 doped crystals with gaps under 1 eV in r²SCAN, it missed 76 measured coefficients by 24 μV/K in the median, and nine in ten by under 100. Our checks add no k-points between the lines that a note describes, so a value can occasionally be off by several times what they show, above all where many bands cross near an edge, as in a supercell."}, "notes": ["The undoped values hang on the gap, and the coefficient above all on the assumption that electrons and holes have the same relaxation time. At 300 K they hold only for a perfect crystal, since a real one's defects can outnumber so few carriers.", "Each mass is that of one parabolic band with as many electrons and the same conductivity or Seebeck coefficient. Those are of the electrons alone, and count the undoped crystal's own among them.", "While one sign of carrier conducts, the coefficient depends on how the relaxation time changes with energy, and not on its length. The second set of values has scattering in proportion to the density of states, which in doped crystals missed measurements by more, nearly always falling short, and sometimes had the wrong sign.", "The highest power factor is sought among the dopings of 10¹⁷ to 10²¹ per cm³ that give the coefficient the carriers' own sign, and leave the Fermi level within 0.5 eV of the gap.", "Doping only moves the Fermi level in the static crystal's bands, which is crude at 10²¹ per cm³. Phonon drag and polarons are left out, and whether the crystal can be so doped or so heated isn't calculated.", "The remaining notes are on the crystal's structure and ground state.", "Without spin–orbit coupling, a narrow gap in r²SCAN+rVV10 of a compound of Sb, Te, Hg or Tl can be too wide as well as too narrow.", "With spin–orbit coupling a gap in r²SCAN+rVV10 is usually too narrow, so it needn't be nearer the real one than the gap without."], "caution": "Some of these results are doubtful; see the notes after them.", "structure": {"cell": {"a": 8.28, "b": 4.543, "c": 11.625}, "sites": [["Ba", "4c", 0.1851, 0.25, 0.1484], ["Te", "4c", 0.1018, 0.25, 0.455], ["Te", "4c", 0.1359, 0.25, 0.8416]], "relaxed_in": "r²SCAN+rVV10", "starting_structure": "a calculated one from the Alexandria database"}, "values": {"net_doping_per_cm3": [1e+18, 1e+19, 1e+20, 1e+21], "seebeck_coefficient_microvolt_per_K": {"300 K": [-518, -322, -135, -29], "600 K": [-440, -396, -206, -56], "900 K": [-148, -289, -247, -80]}, "seebeck_coefficient_with_scattering_by_density_of_states_microvolt_per_K": {"300 K": [-468, -273, -101, -21], "600 K": [-456, -353, -163, -39], "900 K": [-240, -308, -208, -61]}, "seebeck_coefficient_by_axis_microvolt_per_K": {"a": {"300 K": [-509, -312, -126, 1], "600 K": [-343, -376, -184, -12], "900 K": [31, -169, -214, -34]}, "b": {"300 K": [-522, -326, -139, -33], "600 K": [-497, -402, -210, -61], "900 K": [-258, -345, -254, -85]}, "c": {"300 K": [-468, -272, -91, null], "600 K": [198, -339, -180, -70], "900 K": [376, 227, -208, -91]}}, "conductivity_over_relaxation_time_1e18_per_ohm_m_s": {"300 K": [0.061, 0.6, 5.4, 27], "600 K": [0.064, 0.47, 4.3, 26], "900 K": [0.42, 0.59, 3.6, 24]}, "conductivity_over_relaxation_time_by_axis_1e18_per_ohm_m_s": {"a": {"300 K": [0.034, 0.34, 2.9, 9.1], "600 K": [0.035, 0.23, 2.1, 8.3], "900 K": [0.25, 0.3, 1.6, 7.4]}, "b": {"300 K": [0.14, 1.4, 13, 70], "600 K": [0.15, 1.1, 11, 68], "900 K": [0.91, 1.4, 9.0, 64]}, "c": {"300 K": [0.0053, 0.051, 0.34, null], "600 K": [0.0081, 0.029, 0.23, 1.3], "900 K": [0.11, 0.079, 0.19, 1.2]}}, "undoped_seebeck_coefficient_microvolt_per_K": {"300 K": -234, "600 K": -148, "900 K": -123}, "undoped_seebeck_coefficient_with_scattering_by_density_of_states_microvolt_per_K": {"300 K": -432, "600 K": -286, "900 K": -225}, "undoped_seebeck_coefficient_by_axis_microvolt_per_K": {"a": {"300 K": -63, "600 K": 39, "900 K": 59}, "b": {"300 K": -441, "600 K": -302, "900 K": -240}, "c": {"300 K": 812, "600 K": 529, "900 K": 386}}, "undoped_conductivity_over_relaxation_time_1e18_per_ohm_m_s": {"300 K": 5.7e-05, "600 K": 0.04, "900 K": 0.41}, "undoped_conductivity_over_relaxation_time_by_axis_1e18_per_ohm_m_s": {"a": {"300 K": 3.6e-05, "600 K": 0.026, "900 K": 0.25}, "b": {"300 K": 0.00012, "600 K": 0.084, "900 K": 0.88}, "c": {"300 K": 1.8e-05, "600 K": 0.012, "900 K": 0.11}}, "undoped_carriers_of_each_sign_per_cm3": {"300 K": 570000000000000.0, "600 K": 5.4e+17, "900 K": 7.2e+18}, "fermi_level_above_the_conduction_band_bottom_eV": {"300 K": [-0.09, -0.03, 0.05, 0.23], "600 K": [-0.23, -0.12, 0.01, 0.23], "900 K": [-0.26, -0.22, -0.05, 0.22]}, "conductivity_mass_in_electron_masses": {"300 K": [0.46, 0.47, 0.52, 1.1], "600 K": [0.6, 0.61, 0.65, 1.1], "900 K": [0.75, 0.76, 0.79, 1.2]}, "seebeck_mass_in_electron_masses": {"300 K": [1.2, 1.2, 1.1, 0.97], "600 K": [1.1, 1.1, 1.1, 0.94], "900 K": [1.1, 1.1, 1.1, 0.93]}, "highest_power_factor_over_relaxation_time_1e10_W_per_m_K2_s": {"300 K": 10, "600 K": 19, "900 K": 25}, "doping_at_that_power_factor_per_cm3": {"300 K": 7e+19, "600 K": 1e+20, "900 K": 3e+20}, "seebeck_coefficient_at_that_power_factor_microvolt_per_K": {"300 K": -168, "600 K": -175, "900 K": -176}, "gap_of_these_bands_eV": 0.58}, "ground_state": {"method": "r²SCAN+rVV10", "program": "dft", "energy_above_hull_meV_per_atom": 6, "magnetic_order": "none"}, "notes_on_the_results": {"notes": ["The undoped crystal's own electrons and holes change the coefficient by 10 μV/K or more up to 10¹⁸ per cm³ at 600 K and up to 10¹⁹ at 900 K, and the second set's often at heavier doping and lower temperature too. Those values hang on the gap, and on giving electrons and holes the same relaxation time. r²SCAN usually makes a gap too narrow. HSE06 gives these bands a gap of 0.76 eV.", "The bands have a gap of 0.58 eV, against a gap of 0.71 eV without spin–orbit coupling.", "Within 0.3 eV of their bottom, the conduction bands have minima at the zone-boundary point k = (0.5, 0, 0.5) (one valley, shared by 2 bands). Here k is in the reciprocal axes of the conventional cell. Valleys with a barrier of under 15 meV between them count as one. Where two bands cross, the interpolation can make the crossing look like a valley.", "The sums count the calculated bands' states within 1.2 eV of the band edges, with BoltzTraP2's limit on the Fermi function's argument (fd._FD_XMAX) set to 60. For the second set, our script finds the mean squared velocity at each energy in bins of 0.005 meV, on up to eight randomly shifted k-meshes.", "BoltzTraP2 interpolated the bands from 311 k-points that symmetry leaves distinct, and misses further points near the edges by about 3 meV. The crystal's lattice planes lie up to 11.6 Å apart, so each k-point near a band edge was put on a line of 12 across the zone, at right angles to those planes. As a check, the sums were repeated with lines of half as many, and with a Fourier series that is smoother from one line to the next, each time with other random shifts. That changes the given tables of Seebeck coefficients and conductivities by 5% or less, with a coefficient's size taken as at least 86 μV/K and at most 500. Any that it changes by over 5%, or doesn't give, is null, as is an axis's coefficient wherever its conductivity is. So is any mass or power factor that rests on one, or itself changes by over 10%, or whose best doping isn't settled.", "The values without an axis are for grains of all orientations side by side. It can conduct under 5% as well along c as it does at best, so the coefficient there is of little use, and a few carriers of the other sign can set it.", "The remaining notes are on the crystal's structure and ground state.", "The crystal lies 6 meV per atom above another structure of this formula, one from the Materials Project in space group I4/mcm."]}, "run_times": {"this_property": ["r²SCAN single point, 2 runs (12 atoms): 11 s (30 k-points) and 19 s (96 k-points) on 4 vCPUs (AMD EPYC).", "r²SCAN single point with band energies (12 atoms, 60 k-points, bands at 92 k-points): 23 s on 16 vCPUs (AMD EPYC).", "r²SCAN single point with band energies, 2 runs (12 atoms, 60 k-points): 19 s (bands at 10 k-points) and 31 s (bands at 25 k-points) on 4 vCPUs (AMD EPYC).", "r²SCAN+SOC single point with band energies, 4 runs (12 atoms, 40 k-points): from 46 s (bands at 26 k-points) to 92 s (bands at 92 k-points) on 16 vCPUs (Intel Xeon), summing to 4.9 min.", "r²SCAN+SOC single point with band energies (12 atoms, 40 k-points, bands at 154 k-points): 3.4 min on 16 vCPUs (Intel Xeon).", "BoltzTraP2, band interpolation and Boltzmann transport, 3 runs (12 atoms, 12 bands): from 9 s to 17 s (both of those: 311 irreducible k-points) on 4 vCPUs (Intel Xeon), summing to 36 s.", "BoltzTraP2, band interpolation and search for valleys (12 atoms, 12 bands, 163 irreducible k-points): 2 s on 4 vCPUs (AMD EPYC).", "Together these used 2.4 vCPU-hours."]}}